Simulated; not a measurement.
{"formula": "K6InTe4Cl", "space_group": "P6_3mc", "property": "phonon spectrum", "method": {"name": "harmonic phonons by finite displacements in r²SCAN+rVV10", "program": "The DFT code for the forces and phonopy 4.13 for the interpolation, with our own scripts for the force constants and sums", "known_error": "In our tests of r²SCAN on insulators without moments, the highest optical frequency at Γ, without any longitudinal shift, was typically 1.3% from the measured one (91 crystals) and the entropy at 298 K 1.2% (62), with nine in ten within about 6 and 4%, but one soft polar mode was 30% too low."}, "notes": ["The force constants are from frozen waves at 4 distinct wavevectors, on a superlattice that is at least 15 Å across.", "The LO–TO splitting is from Born charges and ε∞ found by perturbation theory with r²SCAN.", "The optical frequencies at Γ are without the shift of the longitudinal modes.", "The sums over the modes are given whether or not the crystal survives to each temperature, and leave out anharmonicity and thermal expansion.", "An instability between the calculated wavevectors could be missed, as could a weak one to a uniform strain.", "The Debye temperature is that of a Debye spectrum with the same mean frequency, and can lie far from the usual one, which rests on the sound waves.", "The dispersion's lines are in the reciprocal axes of the conventional cell, and run from Γ up to the wave that doubles the primitive cell. A point with * is interpolated, which is least sure for the lowest branches, and can make a real mode imaginary. At ζ = 0 the longitudinal modes have their shift for that direction.", "The values leave out spin–orbit coupling.", "The remaining notes are on the crystal's structure and ground state.", "The gap in r²SCAN+rVV10 is typically 20 to 30% too narrow, by our tests.", "With spin–orbit coupling a gap in r²SCAN+rVV10 is usually too narrow, so it needn't be nearer the real one than the gap without."], "caution": "The crystal's structure or ground state is in some doubt; see the notes after the results.", "structure": {"cell": {"a": 11.31, "c": 7.908}, "sites": [["K", "6c", 0.1244, 0.8756, 0], ["K", "6c", 0.4805, 0.5195, 0.2989], ["In", "2b", "1/3", "2/3", 0.6824], ["Te", "2b", "1/3", "2/3", 0.0361], ["Te", "6c", 0.1979, 0.8021, 0.5752], ["Cl", "2a", 0, 0, 0.2571]], "relaxed_in": "r²SCAN+rVV10", "starting_structure": "a measured one from the Crystallography Open Database"}, "values": {"has_imaginary_modes": false, "highest_frequency_cm-1": 189, "optical_frequencies_at_gamma_cm-1": [29, 29, 37, 37, 40, 49, 49, 50, 50, 50, 53, 53, 62, 62, 63, 63, 68, 70, 70, 72, 76, 76, 79, 79, 82, 86, 88, 88, 89, 89, 93, 94, 94, 95, 97, 97, 103, 103, 106, 106, 109, 109, 110, 114, 119, 121, 121, 124, 127, 132, 132, 134, 135, 136, 137, 137, 139, 139, 139, 141, 146, 146, 161, 167, 173, 175, 175, 184, 184], "highest_longitudinal_frequency_at_gamma_cm-1": 189, "frequencies_at_zone_boundary_cm-1": {"M": [25, 26, 29, 30, 32, 35, 36, 44, 46, 51, 52, 52, 52, 54, 59, 59, 60, 62, 62, 67, 69, 70, 73, 73, 74, 74, 77, 83, 85, 87, 88, 89, 90, 90, 91, 95, 99, 99, 101, 102, 103, 105, 106, 108, 109, 110, 115, 118, 119, 121, 124, 127, 131, 131, 131, 132, 134, 135, 135, 136, 142, 146, 148, 154, 163, 166, 167, 170, 177, 178, 181, 188], "A": [25, 25, 25, 25, 37, 37, 40, 40, 40, 40, 50, 50, 53, 53, 53, 53, 62, 62, 67, 67, 67, 67, 77, 77, 77, 77, 78, 78, 91, 91, 91, 91, 94, 94, 95, 95, 95, 95, 96, 96, 108, 108, 108, 108, 114, 114, 114, 114, 122, 122, 129, 129, 132, 132, 137, 137, 137, 137, 139, 139, 141, 141, 141, 141, 155, 155, 177, 177, 179, 179, 179, 179], "L": [26, 26, 28, 28, 31, 31, 42, 42, 49, 49, 49, 49, 58, 58, 60, 60, 61, 61, 65, 65, 66, 66, 74, 74, 74, 74, 82, 82, 88, 88, 90, 90, 94, 94, 97, 97, 98, 98, 101, 101, 105, 105, 105, 105, 114, 114, 117, 117, 118, 118, 122, 122, 126, 126, 131, 131, 137, 137, 141, 141, 142, 142, 152, 152, 155, 155, 172, 172, 179, 179, 183, 183]}, "dispersion_cm-1": {"(ζ, 0, 0)": {"ζ = 0": [0, 0, 0, 29, 29, 37, 38, 40, 49, 49, 50, 50, 50, 53, 53, 62, 62, 63, 64, 68, 70, 70, 72, 76, 76, 79, 79, 82, 86, 88, 88, 89, 89, 93, 94, 94, 95, 97, 101, 103, 103, 106, 109, 109, 110, 112, 114, 119, 121, 124, 125, 127, 132, 132, 134, 135, 136, 137, 137, 139, 139, 139, 141, 147, 161, 167, 172, 173, 175, 175, 184, 189], "ζ = 1/4*": [14, 16, 26, 29, 32, 36, 37, 40, 47, 48, 50, 51, 52, 54, 56, 61, 62, 62, 63, 67, 70, 71, 72, 73, 76, 76, 77, 83, 86, 86, 88, 88, 89, 92, 92, 96, 97, 99, 100, 102, 103, 105, 108, 109, 109, 110, 115, 119, 120, 122, 125, 129, 130, 132, 132, 132, 133, 135, 136, 137, 140, 146, 147, 150, 162, 166, 170, 171, 176, 177, 183, 188], "ζ = 1/2": [25, 26, 29, 30, 32, 35, 36, 44, 46, 51, 52, 52, 52, 54, 59, 59, 60, 62, 62, 67, 69, 70, 73, 73, 74, 74, 77, 83, 85, 87, 88, 89, 90, 90, 91, 95, 99, 99, 101, 102, 103, 105, 106, 108, 109, 110, 115, 118, 119, 121, 124, 127, 131, 131, 131, 132, 134, 135, 135, 136, 142, 146, 148, 154, 163, 166, 167, 170, 177, 178, 181, 188]}, "(ζ, ζ, 0)": {"ζ = 0": [0, 0, 0, 29, 29, 37, 38, 40, 49, 49, 50, 50, 50, 53, 53, 62, 62, 63, 64, 68, 70, 70, 72, 76, 76, 79, 79, 82, 86, 88, 88, 89, 89, 93, 94, 94, 95, 97, 101, 103, 103, 106, 109, 109, 110, 112, 114, 119, 121, 124, 125, 127, 132, 132, 134, 135, 136, 137, 137, 139, 139, 139, 141, 147, 161, 167, 172, 173, 175, 175, 184, 189], "ζ = 1/3*": [28, 28, 30, 33, 33, 33, 39, 39, 40, 48, 54, 55, 55, 58, 58, 59, 59, 60, 61, 68, 68, 72, 72, 73, 75, 75, 75, 84, 84, 87, 89, 89, 89, 91, 91, 93, 100, 100, 100, 102, 102, 105, 109, 109, 109, 112, 112, 119, 120, 120, 121, 124, 131, 131, 132, 132, 132, 134, 136, 139, 139, 150, 150, 160, 160, 163, 168, 168, 177, 180, 180, 187], "ζ = 1/2": [25, 26, 29, 30, 32, 35, 36, 44, 46, 51, 52, 52, 52, 54, 59, 59, 60, 62, 62, 67, 69, 70, 73, 73, 74, 74, 77, 83, 85, 87, 88, 89, 90, 90, 91, 95, 99, 99, 101, 102, 103, 105, 106, 108, 109, 110, 115, 118, 119, 121, 124, 127, 131, 131, 131, 132, 134, 135, 135, 136, 142, 146, 148, 154, 163, 166, 167, 170, 177, 178, 181, 188]}, "(0, 0, ζ)": {"ζ = 0": [0, 0, 0, 29, 29, 37, 37, 40, 49, 49, 50, 50, 53, 53, 53, 62, 62, 63, 63, 68, 70, 70, 73, 76, 76, 79, 79, 86, 86, 88, 88, 89, 89, 93, 94, 94, 95, 97, 97, 103, 103, 106, 106, 109, 109, 114, 114, 119, 121, 121, 127, 129, 132, 132, 134, 136, 137, 137, 138, 139, 139, 141, 146, 147, 147, 161, 173, 175, 175, 181, 184, 184], "ζ = 1/4*": [17, 17, 23, 28, 28, 38, 38, 40, 47, 47, 50, 50, 52, 52, 55, 55, 58, 65, 65, 68, 68, 73, 73, 75, 75, 77, 77, 84, 88, 88, 90, 90, 93, 93, 94, 94, 95, 97, 97, 104, 106, 106, 106, 106, 110, 110, 116, 120, 120, 124, 128, 129, 131, 133, 133, 134, 138, 138, 139, 139, 139, 141, 145, 145, 148, 160, 174, 176, 176, 180, 183, 183], "ζ = 1/2": [25, 25, 25, 25, 37, 37, 40, 40, 40, 40, 50, 50, 53, 53, 53, 53, 62, 62, 67, 67, 67, 67, 77, 77, 77, 77, 78, 78, 91, 91, 91, 91, 94, 94, 95, 95, 95, 95, 96, 96, 108, 108, 108, 108, 114, 114, 114, 114, 122, 122, 129, 129, 132, 132, 137, 137, 137, 137, 139, 139, 141, 141, 141, 141, 155, 155, 177, 177, 179, 179, 179, 179]}}, "density_of_states": {"bin_width_cm-1": 10, "percent_of_modes": [0, 1, 4, 4, 5, 8, 7, 8, 7, 9, 9, 6, 5, 9, 5, 3, 2, 5, 3]}, "mean_frequency_cm-1": 98, "mean_frequency_by_element_cm-1": {"K": 102, "In": 123, "Te": 79, "Cl": 123}, "debye_temperature_of_the_mean_frequency_K": 188, "widest_gap_cm-1": 0, "zero_point_energy_meV_per_atom": 18.2, "vibrational_free_energy_meV_per_atom": {"50 K": 16, "100 K": 8, "200 K": -23, "298 K": -66, "600 K": -243, "1000 K": -537}, "vibrational_entropy_J_per_K_mol_atoms": {"50 K": 9.3, "100 K": 21.6, "200 K": 37.2, "298 K": 46.8, "600 K": 64.1, "1000 K": 76.8}, "isochoric_heat_capacity_J_per_K_mol_atoms": {"50 K": 13.8, "100 K": 20.8, "200 K": 23.8, "298 K": 24.4, "600 K": 24.8, "1000 K": 24.9}, "isochoric_specific_heat_at_298_K_J_per_g_K": 0.327, "mean_on_site_force_constant_N_per_m": {"K": 26, "In": 127, "Te": 63, "Cl": 35}, "rms_displacement_along_one_axis_at_298_K_Å": {"K": 0.175, "In": 0.13, "Te": 0.158, "Cl": 0.16}, "rms_displacement_along_one_axis_at_0_K_Å": {"K": 0.07, "In": 0.043, "Te": 0.049, "Cl": 0.067}, "rms_displacement_by_axis_at_298_K_Å": {"K": {"c": 0.183, "perpendicular to c": 0.171}, "In": {"c": 0.151, "perpendicular to c": 0.119}, "Te": {"c": 0.168, "perpendicular to c": 0.153}, "Cl": {"c": 0.156, "perpendicular to c": 0.162}}}, "ground_state": {"method": "r²SCAN+rVV10", "program": "dft", "energy_above_hull_meV_per_atom": 0, "magnetic_order": "none"}, "notes_on_the_results": {"notes": ["The zone's boundary is listed only where a wave doubles the cell. The softest mode there has 67% of its kinetic energy on Te, 18% on In and 15% on K, and moves the atoms mostly along c. Te moves furthest.", "The spectrum has no gap wider than 6 cm⁻¹.", "The remaining notes are on the crystal's structure and ground state.", "The ground state's band edges weren't searched for again with spin–orbit coupling, so its gap with that may be too wide."]}, "run_times": {"this_property": ["r²SCAN+rVV10 single point, 70 runs: from 22 s (24 atoms, 48 k-points) to 97 s (48 atoms, 24 k-points) on 16 vCPUs, summing to 70 min.", "r²SCAN DFPT permittivity and Born charges with their ground state (24 atoms, 36 k-points, further k-points of its own for the field's response): 41 s on 16 vCPUs (AMD EPYC).", "phonopy, phonon spectrum and thermal properties from given force constants (24 atoms): 3 s on 4 vCPUs (AMD EPYC).", "phonopy, phonon density of states from given force constants (24 atoms): 2 s on 4 vCPUs (AMD EPYC).", "phonopy, phonon dispersion from given force constants (24 atoms): 1 s on 4 vCPUs (AMD EPYC).", "Together these used 19 vCPU-hours."]}}